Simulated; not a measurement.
{"formula": "Nb8Zn", "space_group": "I4/mmm", "property": "plasma frequency and Fermi velocity", "method": {"name": "r²SCAN", "program": "The DFT code and BoltzTraP2 26.3.1", "known_error": "In our tests on 28 metals, its plasma frequencies missed the measured ones by 13% in the median and were mostly too high, most of all in the magnets Fe and FeSn, at 1.7 and 2.6 times the measured."}, "notes": ["BoltzTraP2 interpolated the bands from 2132 irreducible k-points. The sums over the Fermi surface are at 300 K, without spin–orbit coupling. The plasma frequency is Drude's, unscreened. All electrons are taken to have one mean free path λ, which isn't calculated. Correlations that make electrons heavier are left out."], "structure": {"cell": {"a": 9.679, "c": 3.387}, "sites": [["Nb", "8h", 0.336, 0.336, 0], ["Nb", "8i", 0.3291, 0, 0], ["Zn", "2a", 0, 0, 0]], "relaxed_in": "r²SCAN", "starting_structure": "a calculated one from the Alexandria database"}, "values": {"plasma_frequency_eV": 4.93, "rms_fermi_velocity_1e5_m_per_s": 4.13, "resistivity_times_mean_free_path_1e-16_ohm_m2": 8.89, "lowest_plasma_frequency_eV": 3.87, "highest_plasma_frequency_eV": 6.56, "resistivity_times_mean_free_path_along_best_axis_1e-16_ohm_m2": 5.02, "resistivity_times_mean_free_path_along_worst_axis_1e-16_ohm_m2": 14.5}, "ground_state": {"method": "r²SCAN", "program": "dft", "energy_above_hull_meV_per_atom": 38, "magnetic_order": "none"}, "notes_on_the_results": {"notes": ["The plasma frequency is 3.87 eV in the ab plane and 6.56 along c, with a root mean square of 4.93. On their own k-mesh, these sums have 0.96 states per eV and atom at the Fermi level.", "The resistivity times λ is 14.5 × 10⁻¹⁶ Ω m² in the ab plane and 5.02 along c, with a harmonic mean of 8.89."]}, "run_times": {"this_property": ["r²SCAN single point with band energies (9 atoms, 375 k-points, bands at 78 k-points): 17 s on 4 vCPUs (AMD EPYC).", "r²SCAN single point with band energies, 9 runs (9 atoms, 375 k-points): from 8 s (bands at 134 k-points) to 21 s (bands at 1,066 k-points) on 16 vCPUs (AMD EPYC), summing to 2.1 min.", "BoltzTraP2, band interpolation and Boltzmann transport, 5 runs (9 atoms, 9 bands): from 4 s (78 irreducible k-points) to 39 s (2,132 irreducible k-points) on 4 vCPUs (Intel Xeon), summing to 62 s.", "Together these used 38 vCPU-minutes."]}}